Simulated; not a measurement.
{"property": "hyperfine couplings of a paramagnetic defect, as ESR and ENDOR would see them", "host": "crystalline InGaZnO₄, with Ga and Zn ordered in rows", "formula": "InGaZnO4", "defect": "Sn on a site of Ga next to an interstitial O", "symbol": "Sn_Ga–O_i", "charge": 0, "spin_S": "1/2", "method": "Every coupling is calculated by DFT, and not measured, in the plane-wave PAW program VASP 6.6.1 (a patched build), with the tensors as in Szász, Hornos, Marsman and Gali (Phys. Rev. B 88, 075202). Each is under its method's name: the screened hybrid HSE06; DD-PBE0, an unscreened hybrid with a share of 1/ε∞ = 0.247 of exact exchange (with ε∞ from r²SCAN in our DFT code); the meta-GGA r²SCAN; or the GGA PBEsol. With less exact exchange a trapped carrier tends to spread further. The cell has 168 sites, on r²SCAN's lattice from our DFT code, with the Γ point alone, a cutoff of 405 eV and the PAW files Ga_d_GW, In_d, O, Sn_d_GW and Zn_GW. The starting structure and the spin came from an earlier search over sites, shapes and spins, in r²SCAN and HSE06 in our DFT code. HSE06 relaxed it at that spin, aiming at forces under 0.05 eV/Å. Each method was then made self-consistent at that one structure and spin, from HSE06's orbitals. The contact term includes VASP's perturbative term for the core's polarisation at O, which VASP finds with a GGA's potential in every method. It leaves out the frozen core's polarisation at Ga, In, Sn and Zn. The calculation is scalar-relativistic, with no spin–orbit coupling, and so has no g shift and no orbital term. It has no vibrations either. Nuclear spins, moments and abundances are from EasySpin's table, after Stone (IAEA INDC(NDS)-0658 and 0650). For Zn the quadrupole moment is from Stone's later table (INDC(NDS)-0833).", "lab_check": "For nuclei other than transition-metal guests' own, the method passed its check against 73 measured couplings of 45 centres: HSE06's median error in a coupling's size was 7%, with 65 within 30%. DD-PBE0's was 7%, r²SCAN's 10% and PBEsol's 19%. HSE06's median error in 16 measured quadrupole couplings' sizes was 8%, and 58 of 71 centres had the point group of their source's model. Signs weren't checked, and many of the measured values were read from abstracts or from others' tables. Another 8 measured centres have no finished calculation.", "known_error": "In tests in HSE06 on a few centres, the largest coupling of the atom with the most spin changed by up to 7% in a cell twice as large (5 centres, in SiC, AlN, Si₃N₄ and HfO₂), by up to 3% with a higher cutoff and finer grids (9 centres), and by under 1% when relaxed further (10). In the first two of those tests, weaker couplings changed by up to 11% and 6%. All of those were at the Γ point. For five more centres in smaller cells of InGaZnO₄, In₂O₃ and ZnO, three of them at a mean-value point, the higher cutoff and finer grids changed none by over 4%. In narrower gaps the spin reaches further, and the errors are larger: for Se⁺ in Si, in PBEsol, 512 sites on a mesh changed the nearest Si's coupling by about 20%, and a weaker one by over a factor of two. Each PAW file was tested on a few small radicals or free ions, against all-electron X2C in PySCF in the same functional, with the coupling's operator by our own code. Each isotope below has VASP's error in a for the worst test with s-like spin, and for the worst with pure p or d spin, whose a comes from polarisation alone, where there was such a test. Those errors are percentages of the all-electron HSE06 value, and a positive one lies on the side away from zero. With p or d spin, much of r²SCAN's and PBEsol's difference from HSE06 in a is this error in the core's treatment, so b and the atoms' spins compare the functionals more fairly. The field gradients weren't tested in that way. Quadrupole couplings of B, Zn, Ga, Ge and In may be somewhat off. Searching 61 defects again, with three times the random moves, found a lower state at 7 of their 183 stable charges (4%).", "definitions": "Couplings are for H = S·A·I, with the state's whole spin S, and include the sign of the isotope's magnetic moment. The isotropic part a is the contact term. The axial part b is half of the dipolar principal value of largest size, so an axial tensor has a + 2b along its axis and a − b across it. At g = 2, 28.0 MHz splits a line by 1 mT. Vzz is the electric field gradient's principal value of largest size, and η is |Vxx − Vyy|/|Vzz|. In the methods other than HSE06, b and Vzz are from the principal values whose axes lie nearest to HSE06's. An atom's spin is the net spin, in electrons, of all the space that is nearer to it than to any other atom, so a vacancy's is shared among its neighbours. The parts by angular momentum are those within its PAW sphere, which misses much of a diffuse orbital and can take in some of a neighbour's. Places are in Å from the defect's middle. They and the axes are in the Cartesian frame of the primitive cell below. A small v is a vacancy.", "notes": ["In the search this charge was never the lowest, at any Fermi level in the gap, so it would be seen only out of equilibrium, as after light or irradiation."], "structure_in_HSE06": {"in_words": "One Sn lies on a 5-fold site of Ga, with 6 O at 2.00 to 2.21 Å. One O lies between the sites, with 2 Zn at 1.98 Å, 5 O at 2.14 to 2.52 Å, 1 Ga at 2.21 Å and 1 Sn at 2.21 Å. Those two atoms are 2.21 Å apart. Of the host's other atoms, these have drawn together: In–O from 3.38 to 2.38 Å.", "atoms_as_element_x_y_z_spin": ["Sn -0.91 -0.53 -0.33 0.00", "O 0.91 0.53 0.33 0.39", "Zn 0.50 2.27 -0.53 -0.01", "Zn 2.22 -0.70 -0.52 0.00", "O 0.54 -1.89 -0.24 0.01", "O -1.36 1.42 -0.18 0.01", "O -1.06 -0.61 -2.36 0.00", "O -2.68 -1.55 -0.10 0.00", "O -1.12 -0.65 1.78 0.01", "O 2.42 1.40 -0.92 0.52", "Ga 2.04 1.18 2.11 0.00", "O 2.33 -0.68 2.00 0.00", "O 0.57 2.36 2.03 0.00", "Zn 0.62 -1.67 2.14 0.00", "Zn -1.15 1.37 2.14 0.00"]}, "spin_on_all_atoms_by_element": {"HSE06": {"Ga": 0.0, "In": 0.0, "O": 1.02, "Sn": 0.0, "Zn": -0.01}, "DD-PBE0": {"Ga": 0.0, "In": 0.0, "O": 1.02, "Sn": 0.0, "Zn": -0.01}, "r²SCAN": {"Ga": 0.0, "In": 0.0, "O": 1.0, "Sn": 0.0, "Zn": 0.0}, "PBEsol": {"Ga": 0.0, "In": 0.0, "O": 0.98, "Sn": 0.0, "Zn": 0.01}}, "isotopes": {"¹⁷O": {"I": "5/2", "γ/2π_MHz/T": -5.774, "Q_barn": -0.0256, "natural_abundance_percent": 0.038, "tests_on_radicals": {"with s-like spin": {"all_electron_a_in_HSE06_MHz": -275, "VASP's_error_percent": {"HSE06": 3, "r²SCAN": 15, "PBEsol": 6}}, "with pure p spin": {"all_electron_a_in_HSE06_MHz": -58.8, "VASP's_error_percent": {"HSE06": 5, "r²SCAN": 69, "PBEsol": 19}}, "VASP's_error_in_b_in_HSE06_percent": 2}}, "¹¹⁹Sn": {"I": "1/2", "γ/2π_MHz/T": -15.966, "natural_abundance_percent": 8.59, "tests_on_radicals": {"with s-like spin": {"all_electron_a_in_HSE06_MHz": -4108, "VASP's_error_percent": {"HSE06": -2, "r²SCAN": -3, "PBEsol": 4}}, "with pure p spin": {"all_electron_a_in_HSE06_MHz": -1134, "VASP's_error_percent": {"HSE06": -9, "r²SCAN": -22, "PBEsol": 8}}, "VASP's_error_in_b_in_HSE06_percent": 0}}, "¹¹⁵In": {"I": "9/2", "γ/2π_MHz/T": 9.386, "Q_barn": 0.77, "natural_abundance_percent": 95.71, "tests_on_radicals": {"with s-like spin": {"all_electron_a_in_HSE06_MHz": 3007, "VASP's_error_percent": {"HSE06": -3, "r²SCAN": 0, "PBEsol": 1}}, "with pure p spin": {"all_electron_a_in_HSE06_MHz": -489, "VASP's_error_percent": {"HSE06": -3, "r²SCAN": 2, "PBEsol": -2}}, "VASP's_error_in_b_in_HSE06_percent": 0}}, "⁶⁹Ga": {"I": "3/2", "γ/2π_MHz/T": 10.248, "Q_barn": 0.171, "natural_abundance_percent": 60.108, "tests_on_radicals": {"with s-like spin": {"all_electron_a_in_HSE06_MHz": 1783, "VASP's_error_percent": {"HSE06": -1, "r²SCAN": -3, "PBEsol": 0}}, "with pure p spin": {"all_electron_a_in_HSE06_MHz": -310, "VASP's_error_percent": {"HSE06": 22, "r²SCAN": 31, "PBEsol": 5}}, "VASP's_error_in_b_in_HSE06_percent": -2}}, "⁶⁷Zn": {"I": "5/2", "γ/2π_MHz/T": 2.669, "Q_barn": 0.122, "natural_abundance_percent": 4.1, "tests_on_radicals": {"with s-like spin": {"all_electron_a_in_HSE06_MHz": 577, "VASP's_error_percent": {"HSE06": -2, "r²SCAN": -1, "PBEsol": 0}}, "VASP's_error_in_b_in_HSE06_percent": 3}}}, "about_the_shells": "No symmetry was imposed on the runs. The approximate point group has those of the crystal's operations that keep the nearby atoms within 0.07 Å (0.2 Å in a flexible network, if its bonds match), and the main spins and their couplings within 15%, in HSE06 or on a mesh if one was run. Spins and tensors are averaged over it, since the supercell and its k-point often have less symmetry than the defect. Where they split like nuclei by more than that, the group found is too low. A shell is the nuclei of one element that lie about as far from the defect's middle and whose principal values match within about 5% of the largest, by symmetry or by chance. Its values are their mean, and its place, neighbours and axis are those of one of them. Only the defect's own atoms, those with the most spin and the most strongly coupled are given, and none that lies nearly as close to the defect's image in the next cell. The values are for one frozen structure, whose spin can be gathered on fewer atoms than ESR finds. A real centre that hops or tunnels between like distortions shows their average, and one on another of the host's sites may differ.", "approximate_point_group": "C1", "shells": [{"nucleus": "¹⁷O", "count": 1, "role": "the defect's own", "place_Å": "0.91 0.53 0.33", "from_the_nearest_atom_with_the_most_spin_Å": 2.14, "neighbours": "2 Zn at 1.98 Å, 1 O at 2.14 Å, 1 Ga at 2.21 Å and 1 Sn at 2.21 Å", "spin_on_each_atom": {"HSE06": 0.388, "DD-PBE0": 0.388, "r²SCAN": 0.378, "PBEsol": 0.36}, "spin_in_its_sphere_in_HSE06": {"s": 0.011, "p": 0.334}, "isotropic_a_MHz": {"HSE06": -66.3, "DD-PBE0": -65.6, "r²SCAN": -83.8, "PBEsol": -51.4}, "core's_part_of_a_in_HSE06_MHz": 54.9, "axial_b_MHz": {"HSE06": -63.4, "DD-PBE0": -63.4, "r²SCAN": -61.4, "PBEsol": -56.5}, "principal_values_in_HSE06_MHz": [-193, -3.77, -2.06], "axis_of_b_in_HSE06": "0.67 0.39 -0.63", "quadrupole_coupling_eQVzz/h_MHz": {"HSE06": -5.78, "DD-PBE0": -5.78, "r²SCAN": -5.35, "PBEsol": -4.83}, "η_in_HSE06": 0.68}, {"nucleus": "¹¹⁹Sn", "count": 1, "role": "the defect's own", "place_Å": "-0.91 -0.53 -0.33", "from_the_nearest_atom_with_the_most_spin_Å": 3.9, "neighbours": "6 O at 2.00 to 2.21 Å", "spin_on_each_atom": {"HSE06": 0.001, "DD-PBE0": 0.001, "r²SCAN": 0.001, "PBEsol": 0.002}, "spin_in_its_sphere_in_HSE06": {"s": -0.003, "d": 0.004, "f": 0.001}, "isotropic_a_MHz": {"HSE06": 126, "DD-PBE0": 124, "r²SCAN": 135, "PBEsol": 88.9}, "axial_b_MHz": {"HSE06": -4.48, "DD-PBE0": -4.54, "r²SCAN": -4.25, "PBEsol": -5.31}, "principal_values_in_HSE06_MHz": [131, 129, 117], "axis_of_b_in_HSE06": "0.78 0.48 0.40"}, {"nucleus": "¹⁷O", "count": 1, "role": "the one with the most spin in HSE06", "place_Å": "2.42 1.40 -0.92", "neighbours": "1 Ga at 1.84 Å, 2 Zn at 2.14 to 2.15 Å and 1 In at 2.38 Å", "spin_on_each_atom": {"HSE06": 0.519, "DD-PBE0": 0.519, "r²SCAN": 0.49, "PBEsol": 0.453}, "spin_in_its_sphere_in_HSE06": {"s": 0.013, "p": 0.46}, "isotropic_a_MHz": {"HSE06": -73.6, "DD-PBE0": -72.4, "r²SCAN": -100, "PBEsol": -54.6}, "core's_part_of_a_in_HSE06_MHz": 75.6, "axial_b_MHz": {"HSE06": -87.0, "DD-PBE0": -87.2, "r²SCAN": -82.5, "PBEsol": -74.2}, "principal_values_in_HSE06_MHz": [-248, 13.5, 13.3], "axis_of_b_in_HSE06": "-0.62 -0.36 0.70", "quadrupole_coupling_eQVzz/h_MHz": {"HSE06": -7.75, "DD-PBE0": -7.76, "r²SCAN": -6.94, "PBEsol": -6.2}, "η_in_HSE06": 0.33}, {"nucleus": "¹¹⁵In", "count": 1, "place_Å": "2.21 1.27 -3.28", "from_the_nearest_atom_with_the_most_spin_Å": 2.38, "neighbours": "7 O at 2.17 to 2.38 Å", "spin_on_each_atom": {"HSE06": -0.004, "DD-PBE0": -0.004, "r²SCAN": -0.004, "PBEsol": -0.002}, "spin_in_its_sphere_in_HSE06": {"s": -0.003, "p": -0.003, "d": 0.001}, "isotropic_a_MHz": {"HSE06": -85.5, "DD-PBE0": -84.1, "r²SCAN": -79.7, "PBEsol": -60.6}, "axial_b_MHz": {"HSE06": -1.94, "DD-PBE0": -1.92, "r²SCAN": -1.79, "PBEsol": -1.28}, "principal_values_in_HSE06_MHz": [-89.3, -84.5, -82.6], "axis_of_b_in_HSE06": "0.67 0.40 0.62", "quadrupole_coupling_eQVzz/h_MHz": {"HSE06": 186, "DD-PBE0": 186, "r²SCAN": 177, "PBEsol": 175}, "η_in_HSE06": 0.6}, {"nucleus": "⁶⁹Ga", "count": 1, "place_Å": "3.95 2.28 -0.42", "from_the_nearest_atom_with_the_most_spin_Å": 1.84, "neighbours": "5 O at 1.84 to 2.06 Å", "spin_on_each_atom": {"HSE06": -0.002, "DD-PBE0": -0.002, "r²SCAN": -0.002, "PBEsol": 0.001}, "spin_in_its_sphere_in_HSE06": {"s": -0.003, "p": -0.001, "d": 0.005}, "isotropic_a_MHz": {"HSE06": -66.4, "DD-PBE0": -65.6, "r²SCAN": -66.3, "PBEsol": -44.5}, "axial_b_MHz": {"HSE06": 4.86, "DD-PBE0": 4.9, "r²SCAN": 4.52, "PBEsol": 4.69}, "principal_values_in_HSE06_MHz": [-71.6, -71.0, -56.7], "axis_of_b_in_HSE06": "0.83 0.48 0.29", "quadrupole_coupling_eQVzz/h_MHz": {"HSE06": 12.7, "DD-PBE0": 12.7, "r²SCAN": 12.3, "PBEsol": 12.0}, "η_in_HSE06": 0.07}, {"nucleus": "¹⁷O", "count": 1, "place_Å": "4.05 2.34 -2.37", "from_the_nearest_atom_with_the_most_spin_Å": 2.38, "neighbours": "1 Ga at 1.96 Å and 3 In at 2.14 to 2.32 Å", "spin_on_each_atom": {"HSE06": 0.089, "DD-PBE0": 0.089, "r²SCAN": 0.104, "PBEsol": 0.117}, "spin_in_its_sphere_in_HSE06": {"s": 0.004, "p": 0.08}, "isotropic_a_MHz": {"HSE06": -31.0, "DD-PBE0": -30.9, "r²SCAN": -35.2, "PBEsol": -27.4}, "core's_part_of_a_in_HSE06_MHz": 13.2, "axial_b_MHz": {"HSE06": -15.7, "DD-PBE0": -15.6, "r²SCAN": -17.8, "PBEsol": -19.0}, "principal_values_in_HSE06_MHz": [-62.5, -15.3, -15.3], "axis_of_b_in_HSE06": "0.71 0.41 -0.57", "quadrupole_coupling_eQVzz/h_MHz": {"HSE06": -1.48, "DD-PBE0": -1.47, "r²SCAN": -1.51, "PBEsol": -1.69}, "η_in_HSE06": 0.46}, {"nucleus": "⁶⁷Zn", "count": 2, "place_Å": "0.50 2.27 -0.53", "from_the_nearest_atom_with_the_most_spin_Å": 2.14, "neighbours": "5 O at 1.94 to 2.14 Å", "spin_on_each_atom": {"HSE06": -0.005, "DD-PBE0": -0.005, "r²SCAN": 0.001, "PBEsol": 0.005}, "spin_in_its_sphere_in_HSE06": {"s": -0.006, "p": -0.006, "d": 0.007}, "isotropic_a_MHz": {"HSE06": -24.5, "DD-PBE0": -24.5, "r²SCAN": -20.9, "PBEsol": -15.0}, "axial_b_MHz": {"HSE06": 0.81, "DD-PBE0": 0.81, "r²SCAN": 0.92, "PBEsol": 0.92}, "principal_values_in_HSE06_MHz": [-26.0, -24.7, -22.9], "quadrupole_coupling_eQVzz/h_MHz": {"HSE06": -14.7, "DD-PBE0": -14.7, "r²SCAN": -14.0, "PBEsol": -13.5}, "η_in_HSE06": 0.96}, {"nucleus": "¹¹⁵In", "count": 1, "place_Å": "3.88 4.15 -3.49", "from_the_nearest_atom_with_the_most_spin_Å": 4.04, "neighbours": "6 O at 2.14 to 2.22 Å", "spin_on_each_atom": {"HSE06": 0.001, "DD-PBE0": 0.001, "r²SCAN": 0.001, "PBEsol": 0.002}, "spin_in_its_sphere_in_HSE06": {"s": -0.001, "p": 0.001, "d": 0.001}, "isotropic_a_MHz": {"HSE06": -20.1, "DD-PBE0": -19.5, "r²SCAN": -20.9, "PBEsol": -16.0}, "axial_b_MHz": {"HSE06": 1.5, "DD-PBE0": 1.51, "r²SCAN": 1.77, "PBEsol": 2.29}, "principal_values_in_HSE06_MHz": [-21.8, -21.4, -17.1], "axis_of_b_in_HSE06": "-0.28 0.84 -0.46", "quadrupole_coupling_eQVzz/h_MHz": {"HSE06": 161, "DD-PBE0": 161, "r²SCAN": 153, "PBEsol": 155}, "η_in_HSE06": 0.47}], "agreement_between_methods": {"about": "Each is against HSE06. The overlap is 1 − Σ|s − s′|/Σ(|s| + |s′|) over all atoms, and is 1 where their spins are the same. The counts and the mean are over the shells above that have a principal value of 5 MHz or more in HSE06, and the mean is of the changes' sizes, in the principal value whose axis lies nearest to that of HSE06's largest. DD-PBE0 has nearly HSE06's share of exact exchange in this host, so their agreement is little test.", "DD-PBE0": {"overlap_of_the_atoms'_spins": 1.0, "shells_with_the_same_sign_of_a": "8 of 8", "same_strongest_shell": true, "mean_change_in_the_largest_principal_value_percent": 1}, "r²SCAN": {"overlap_of_the_atoms'_spins": 0.96, "shells_with_the_same_sign_of_a": "8 of 8", "same_strongest_shell": true, "mean_change_in_the_largest_principal_value_percent": 7}, "PBEsol": {"overlap_of_the_atoms'_spins": 0.91, "shells_with_the_same_sign_of_a": "8 of 8", "same_strongest_shell": true, "mean_change_in_the_largest_principal_value_percent": 21}}, "host_crystal": {"space_group": "P2/m", "primitive_cell_Å": ["6.6346 0.0248 0.0275", "-1.6479 2.8543 0.0000", "1.6985 0.9806 8.6074"], "supercell_matrix": [[-2, -3, 1], [0, 3, -1], [-1, -3, -1]], "nearest_image_Å": 13.2}, "run_times": ["a rough start in PBEsol or PBEsol+U, an HSE06 relaxation, and the couplings in HSE06 and then in the three other methods, in VASP (169 atoms): 5,524 s on 32 vCPUs (AMD EPYC)."]}